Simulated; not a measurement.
{"formula": "BaAu2SiSe3S", "space_group": "P1", "property": "refractive index and optical absorption", "method": {"name": "r²SCAN+rVV10 by independent particles, moved to HSE06's gap, without excitons, local fields, phonons or spin–orbit coupling", "program": "dft", "known_error": "In our tests on 54 crystals with direct gaps over 1.2 eV, it missed the refractive index measured below the gap by 3% on average, while Abbe numbers were about a quarter too high, and absorption near the edge was often only half the measured."}, "notes": ["If p, d or f levels of Au form a band edge, spin–orbit coupling mixes them, which can brighten a weak or forbidden transition, though not one that parity forbids, and can shrink the spread between polarisations.", "The onsets share the error of HSE06's gap. In our tests on 150 semiconductors to which it gave 1 to 4 eV, HSE06 missed the measured gap by 0.3 eV on average, and was up to about 1 eV too narrow in ionic ones.", "Coordinates of k are in the reciprocal axes of the conventional cell."], "caution": "Some of these results are doubtful; see the notes after them.", "structure": {"cell": {"a": 6.518, "b": 6.527, "c": 6.517, "alpha": 74.21, "beta": 60.23, "gamma": 60.78}, "sites": [["Ba", "1a", 0, 0, 0], ["Au", "1a", 0.1731, 0.3166, 0.3244], ["Au", "1a", 0.8344, 0.6671, 0.6837], ["Si", "1a", 0.4877, 0.5002, 0.5113], ["Se", "1a", 0.4648, 0.5118, 0.1677], ["Se", "1a", 0.5375, 0.8301, 0.4942], ["Se", "1a", 0.8411, 0.1634, 0.5232], ["S", "1a", 0.1521, 0.4924, 0.8264]], "relaxed_in": "r²SCAN+rVV10", "starting_structure": "a calculated one from the Open Quantum Materials Database"}, "values": {"refractive_index_at_long_wavelengths": 2.61, "electronic_permittivity": 6.82, "refractive_index_at_589_nm": 2.84, "refractive_index_at_589_nm_by_polarisation": {"at 40° from c": 2.72, "at 55° from c": 2.86, "at 21° from a": 2.94}, "birefringence_at_long_wavelengths": 0.18, "birefringence_at_589_nm": 0.215, "abbe_number": null, "onset_of_direct_absorption_at_1_per_μm_eV": 2.58, "onset_above_band_gap_eV": 1.13, "onset_of_direct_absorption_at_10_per_μm_eV": 3.11, "direct_absorption_at_589_nm_per_μm": 0.46, "efficiency_of_an_ideal_solar_cell_0.5_μm_thick_by_direct_absorption_percent": 10.9}, "ground_state": {"method": "r²SCAN+rVV10", "program": "dft", "energy_above_hull_meV_per_atom": 46, "magnetic_order": "none"}, "notes_on_the_results": {"notes": ["Every transition is moved up by 0.43 eV, which makes the least direct gap 1.72 eV, as in HSE06. The band gap in HSE06 is 1.45 eV, and without phonons nothing is absorbed between the two.", "The transition across r²SCAN+rVV10's least direct gap, at the zone-boundary point k = (0, 0.5, 0.5), is weak: its Kane energy 2|p|²/m is 0.28 eV, as a mean over polarisations. The first transition at that point whose mean Kane energy is 1 eV or more lies 1.08 eV higher.", "Direct absorption that is under 1 per μm, but can still matter in a thick piece, begins at the least direct gap of 1.72 eV.", "Some polarisation reaches 1 per μm at 1.91 eV, and at 2.79 eV all of them do, a spread of 0.88 eV. The first polarisation lies at 57° from c and the last at 35° from c, 76° apart.", "Up to 9 eV, the mean ε₂, smoothed, has a peak of 10 at 4.7 eV.", "Light of 589 nm lies above the direct gap, so the index there is the real part of a complex one, which we haven't tested and which can change fast with the wavelength. The mean index rises by 0.2167 from 656 to 486 nm, for an Abbe number of 8.5, which doesn't count, since the crystal absorbs at or near those wavelengths.", "Sunlight (AM1.5G) offers 30.8 mA/cm² above the band gap of 1.45 eV, of which a film 500 nm thick on a mirror, with no reflection at its front, absorbs 10.5 by direct transitions. With only the radiative loss of a perfect absorber with that gap, a film's efficiency would be 10.9%.", "The remaining notes are on the crystal's structure and ground state.", "At its size, the gap in r²SCAN+rVV10 is typically 20 to 40% too narrow, by our tests, and can be under half the real one."]}, "run_times": {"this_property": ["HSE06 single point (8 atoms, 4×4×4 k-mesh): 26 s on 16 vCPUs (AMD EPYC).", "r²SCAN+rVV10 single point with independent-particle optics, 2 runs (8 atoms, 180 k-points): 27 s (1 k-point for the optics, 18 empty bands) and 7.0 min (44 empty bands) on 16 vCPUs (AMD EPYC).", "Together these used 2.1 vCPU-hours."]}}